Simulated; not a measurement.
{"formula": "LaPdCuSb2", "space_group": "P4/nmm", "property": "plasma frequency and Fermi velocity", "method": {"name": "r²SCAN", "program": "The DFT code and BoltzTraP2 26.3.1", "known_error": "In our tests on 28 metals, its plasma frequencies missed the measured ones by 13% in the median and were mostly too high, most of all in the magnets Fe and FeSn, at 1.7 and 2.6 times the measured."}, "notes": ["BoltzTraP2 interpolated the bands from 1470 irreducible k-points. The sums over the Fermi surface are at 300 K, without spin–orbit coupling. The plasma frequency is Drude's, unscreened. All electrons are taken to have one mean free path λ, which isn't calculated. Correlations that make electrons heavier are left out."], "values": {"plasma_frequency_eV": 4.05, "rms_fermi_velocity_1e5_m_per_s": 5.44, "resistivity_times_mean_free_path_1e-16_ohm_m2": 18.8, "lowest_plasma_frequency_eV": 2.95, "highest_plasma_frequency_eV": 4.51, "resistivity_times_mean_free_path_along_best_axis_1e-16_ohm_m2": 15.9, "resistivity_times_mean_free_path_along_worst_axis_1e-16_ohm_m2": 29.1}, "structure": {"origin_choice": 2, "cell": {"a": 4.652, "c": 10.363}, "sites": [["La", "2c", 0.25, 0.25, 0.2365], ["Pd", "2a", 0.75, 0.25, 0], ["Cu", "2c", 0.25, 0.25, 0.6246], ["Sb", "2b", 0.75, 0.25, 0.5], ["Sb", "2c", 0.25, 0.25, 0.8677]], "relaxed_in": "r²SCAN", "starting_structure": "a calculated one from the Open Quantum Materials Database"}, "ground_state": {"method": "r²SCAN", "program": "dft", "energy_above_hull_meV_per_atom": 46, "magnetic_order": "none"}, "notes_on_the_results": {"notes": ["The plasma frequency is 4.51 eV in the ab plane and 2.95 along c, with a root mean square of 4.05. On their own k-mesh, these sums have 0.48 states per eV and atom at the Fermi level.", "The resistivity times λ is 15.9 × 10⁻¹⁶ Ω m² in the ab plane and 29.1 along c, with a harmonic mean of 18.8."]}, "run_times": {"this_property": ["r²SCAN single point with band energies (10 atoms, 196 k-points, bands at 40 k-points): 17 s on 4 vCPUs (AMD EPYC).", "r²SCAN single point with band energies, 9 runs (10 atoms, 196 k-points): from 10 s (bands at 105 k-points) to 32 s (bands at 594 k-points) on 16 vCPUs (AMD EPYC), summing to 3.5 min.", "BoltzTraP2, band interpolation and Boltzmann transport, 5 runs (10 atoms, 5 bands): from 5 s (40 irreducible k-points) to 21 s (1,470 irreducible k-points) on 4 vCPUs (AMD EPYC), summing to 46 s.", "Together these used 60 vCPU-minutes."]}}